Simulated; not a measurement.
{"formula": "BiF3", "space_group": "P-3c1", "property": "infrared spectrum", "method": {"name": "r²SCAN, from the harmonic vibrations at Γ and the Born charges", "program": "dft", "known_error": "In our tests of r²SCAN on 200 measured infrared and Raman lines of 41 crystals, half of the frequencies were within 1.6% and nine in ten within 7%, soft ones worst, but no intensity was compared with a measurement."}, "notes": ["By symmetry, the optical modes are 5A1g + 12Eg, seen in Raman spectra alone; 6A2u + 11Eu, seen in infrared spectra alone; and 5A1u + 7A2g, seen in neither.", "Only a few kinds of bond are examined in naming a mode's motion, so it may also stretch others.", "The lines are at their harmonic, transverse frequencies, and a negative one is imaginary. Stability away from Γ wasn't calculated. Intensities are areas, averaged over directions and for a mole of the formula as it's written. A relative one has the largest as 100, and is null where symmetry forbids the line. Brackets give the direction of the field that is absorbed. Only the main shares of the kinetic energy are given.", "The values leave out spin–orbit coupling.", "The remaining notes are on the crystal's structure and ground state.", "Without spin–orbit coupling, the gap in r²SCAN of a compound of Pb, Bi or Po can be far wider than the real one, as it is in PbTe and Bi₂Te₃.", "With spin–orbit coupling a gap in r²SCAN is usually too narrow, so it needn't be nearer the real one than the gap without."], "caution": "The crystal's structure or ground state is in some doubt; see the notes after the results.", "values": {"infrared_active_lines": 17, "strongest_line_cm-1": null, "as_calculated_for_the_unstable_structure": {"strongest_line_cm-1": 73, "its_intensity_km_per_mol": 547, "total_intensity_km_per_mol": 1797, "highest_polar_longitudinal_frequency_cm-1": 428, "lines": [{"frequency_cm-1": -81, "symmetry": "A2u (∥ c)", "relative_intensity": 61, "raman_active": false, "kinetic_energy": "F 80%, Bi 20%", "motion": "stretches Bi–F"}, {"frequency_cm-1": -15, "symmetry": "Eg", "relative_intensity": null, "raman_active": true, "kinetic_energy": "Bi 95%"}, {"frequency_cm-1": -10, "symmetry": "A2g", "relative_intensity": null, "raman_active": false, "kinetic_energy": "F 77%, Bi 23%"}, {"frequency_cm-1": 35, "symmetry": "A1u", "relative_intensity": null, "raman_active": false, "kinetic_energy": "F 62%, Bi 38%"}, {"frequency_cm-1": 49, "symmetry": "Eu (⊥ c)", "relative_intensity": 80, "raman_active": false, "kinetic_energy": "Bi 59%, F 41%", "motion": "stretches Bi–F"}, {"frequency_cm-1": 73, "symmetry": "Eu (⊥ c)", "relative_intensity": 100, "raman_active": false, "kinetic_energy": "Bi 54%, F 46%"}, {"frequency_cm-1": 82, "symmetry": "Eg", "relative_intensity": null, "raman_active": true, "kinetic_energy": "Bi 94%"}, {"frequency_cm-1": 87, "symmetry": "Eg", "relative_intensity": null, "raman_active": true, "kinetic_energy": "Bi 61%, F 39%"}, {"frequency_cm-1": 92, "symmetry": "A1g", "relative_intensity": null, "raman_active": true, "kinetic_energy": "Bi 83%, F 17%"}, {"frequency_cm-1": 99, "symmetry": "A2u (∥ c)", "relative_intensity": 50, "raman_active": false, "kinetic_energy": "F 85%, Bi 15%"}, {"frequency_cm-1": 109, "symmetry": "Eu (⊥ c)", "relative_intensity": 0, "raman_active": false, "kinetic_energy": "Bi 92%"}, {"frequency_cm-1": 119, "symmetry": "A2g", "relative_intensity": null, "raman_active": false, "kinetic_energy": "F 54%, Bi 46%"}, {"frequency_cm-1": 135, "symmetry": "Eg", "relative_intensity": null, "raman_active": true, "kinetic_energy": "F 61%, Bi 39%"}, {"frequency_cm-1": 137, "symmetry": "A1u", "relative_intensity": null, "raman_active": false, "kinetic_energy": "Bi 62%, F 38%"}, {"frequency_cm-1": 143, "symmetry": "A2g", "relative_intensity": null, "raman_active": false, "kinetic_energy": "Bi 76%, F 24%"}, {"frequency_cm-1": 145, "symmetry": "Eu (⊥ c)", "relative_intensity": 11, "raman_active": false, "kinetic_energy": "F 99%", "motion": "stretches Bi–F"}, {"frequency_cm-1": 149, "symmetry": "A2u (∥ c)", "relative_intensity": 1, "raman_active": false, "kinetic_energy": "Bi 72%, F 28%"}, {"frequency_cm-1": 173, "symmetry": "Eu (⊥ c)", "relative_intensity": 0, "raman_active": false, "kinetic_energy": "F 94%"}, {"frequency_cm-1": 175, "symmetry": "Eg", "relative_intensity": null, "raman_active": true, "kinetic_energy": "F 97%", "motion": "stretches Bi–F"}, {"frequency_cm-1": 175, "symmetry": "A2g", "relative_intensity": null, "raman_active": false, "kinetic_energy": "F 77%, Bi 23%"}, {"frequency_cm-1": 191, "symmetry": "Eg", "relative_intensity": null, "raman_active": true, "kinetic_energy": "F 100%"}, {"frequency_cm-1": 194, "symmetry": "A1g", "relative_intensity": null, "raman_active": true, "kinetic_energy": "F 90%"}, {"frequency_cm-1": 203, "symmetry": "Eu (⊥ c)", "relative_intensity": 6, "raman_active": false, "kinetic_energy": "F 99%", "motion": "stretches Bi–F"}, {"frequency_cm-1": 206, "symmetry": "Eu (⊥ c)", "relative_intensity": 0, "raman_active": false, "kinetic_energy": "F 94%"}, {"frequency_cm-1": 207, "symmetry": "A2u (∥ c)", "relative_intensity": 1, "raman_active": false, "kinetic_energy": "F 96%"}, {"frequency_cm-1": 210, "symmetry": "A1u", "relative_intensity": null, "raman_active": false, "kinetic_energy": "F 100%"}, {"frequency_cm-1": 222, "symmetry": "Eg", "relative_intensity": null, "raman_active": true, "kinetic_energy": "F 95%", "motion": "stretches Bi–F"}, {"frequency_cm-1": 235, "symmetry": "A1g", "relative_intensity": null, "raman_active": true, "kinetic_energy": "F 100%"}, {"frequency_cm-1": 242, "symmetry": "A2u (∥ c)", "relative_intensity": 5, "raman_active": false, "kinetic_energy": "F 98%"}, {"frequency_cm-1": 246, "symmetry": "A2g", "relative_intensity": null, "raman_active": false, "kinetic_energy": "F 69%, Bi 31%"}, {"frequency_cm-1": 251, "symmetry": "Eg", "relative_intensity": null, "raman_active": true, "kinetic_energy": "F 100%", "motion": "stretches Bi–F"}, {"frequency_cm-1": 267, "symmetry": "Eu (⊥ c)", "relative_intensity": 0, "raman_active": false, "kinetic_energy": "F 99%", "motion": "stretches Bi–F"}, {"frequency_cm-1": 267, "symmetry": "A2g", "relative_intensity": null, "raman_active": false, "kinetic_energy": "F 100%"}, {"frequency_cm-1": 267, "symmetry": "A1g", "relative_intensity": null, "raman_active": true, "kinetic_energy": "F 94%"}, {"frequency_cm-1": 286, "symmetry": "A2u (∥ c)", "relative_intensity": 0, "raman_active": false, "kinetic_energy": "F 92%"}, {"frequency_cm-1": 296, "symmetry": "Eg", "relative_intensity": null, "raman_active": true, "kinetic_energy": "F 98%"}, {"frequency_cm-1": 321, "symmetry": "Eu (⊥ c)", "relative_intensity": 5, "raman_active": false, "kinetic_energy": "F 99%", "motion": "stretches Bi–F"}, {"frequency_cm-1": 327, "symmetry": "A2g", "relative_intensity": null, "raman_active": false, "kinetic_energy": "F 99%"}, {"frequency_cm-1": 331, "symmetry": "Eg", "relative_intensity": null, "raman_active": true, "kinetic_energy": "F 99%", "motion": "stretches Bi–F"}, {"frequency_cm-1": 336, "symmetry": "A1u", "relative_intensity": null, "raman_active": false, "kinetic_energy": "F 100%"}, {"frequency_cm-1": 337, "symmetry": "Eu (⊥ c)", "relative_intensity": 8, "raman_active": false, "kinetic_energy": "F 100%", "motion": "stretches Bi–F"}, {"frequency_cm-1": 345, "symmetry": "Eg", "relative_intensity": null, "raman_active": true, "kinetic_energy": "F 100%", "motion": "stretches Bi–F"}, {"frequency_cm-1": 389, "symmetry": "A1g", "relative_intensity": null, "raman_active": true, "kinetic_energy": "F 100%", "motion": "stretches Bi–F"}, {"frequency_cm-1": 424, "symmetry": "Eu (⊥ c)", "relative_intensity": 0, "raman_active": false, "kinetic_energy": "F 100%", "motion": "stretches Bi–F"}, {"frequency_cm-1": 432, "symmetry": "A1u", "relative_intensity": null, "raman_active": false, "kinetic_energy": "F 100%", "motion": "stretches Bi–F"}, {"frequency_cm-1": 439, "symmetry": "Eg", "relative_intensity": null, "raman_active": true, "kinetic_energy": "F 100%", "motion": "stretches Bi–F"}]}}, "structure": {"cell": {"a": 7.042, "c": 7.173}, "sites": [["Bi", "6f", 0.3456, 0, 0.25], ["F", "2a", 0, 0, 0.25], ["F", "4d", "1/3", "2/3", 0.1811], ["F", "12g", 0.0644, 0.3749, 0.9203]], "relaxed_in": "r²SCAN", "starting_structure": "a calculated one from the Materials Cloud three-dimensional crystals database, as copied in the data set Massive Atomic Diversity"}, "ground_state": {"method": "r²SCAN", "program": "dft", "energy_above_hull_meV_per_atom": 11, "magnetic_order": "none"}, "notes_on_the_results": {"notes": ["No line or strength counts as a value, since the structure is unstable.", "The Born charges, as means over directions and each element's atoms, are 4.95 for Bi and −1.65 for F. A line's dipole needn't follow from the mean Born charges, since their principal values run from −2.40 to −0.52 for F.", "An imaginary frequency means that in r²SCAN the crystal would distort along that vibration. Moving the atoms along the vibration at 81i cm⁻¹ would lower the space group to P3c1.", "The remaining notes are on the crystal's structure and ground state.", "The crystal lies 11 meV per atom above another structure of this formula, in space group Pnma."]}, "run_times": {"this_property": ["r²SCAN DFPT Γ-point phonons, permittivity and Born charges with their ground state (24 atoms, 48 k-points, further k-points of its own for the field's response): 48 s on 16 vCPUs (AMD EPYC)."]}}